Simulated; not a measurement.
{"formula": "TaCo4Ga3", "space_group": "I4/mmm", "property": "surface energy and work function", "of": {"face": "(1 0 1)", "termination": "half a plane of Ga, with Co at 0.50 Å, Ga at 0.97 Å, Co at 1.44 Å and Ta at 1.94 Å beneath it as cut"}, "method": {"name": "r²SCAN on a slab", "program": "dft", "known_error": "In our r²SCAN tests on four faces of Fe and Ni, work functions were 0.25 to 1.0 eV too low, and Fe's mean surface energy matched measurement; other magnets' are untested."}, "notes": ["The surface stress is rough: in our test on one face of a metal, it went from 0.8 to 1.9 N/m with the mesh and the thickness.", "The moments are sizes, for each element's outermost atoms, however deep those lie. Each is within a sphere whose radius is about 0.4 of its atom's shortest bond, so a change in that bond at the face changes the value by that alone.", "The cut leaves half of one plane on each side, and a face that ends in a whole plane can have very different values.", "The cut breaks 31.5 Co–Ga (2.50 to 2.54 Å), 19.7 Co–Co (2.91 to 2.97 Å), 11.8 Ga–Ga (2.90 to 2.91 Å), 7.9 Ta–Co (2.54 Å) and 7.9 Ta–Ga (2.91 Å) bonds per nm², for the two new faces together.", "The slab is bare and stoichiometric. A learned potential (PET-OMat) chose its cut and starting positions, from which r²SCAN relaxed it. A reconstruction may have been missed, and no other thickness was tried.", "The values leave out spin–orbit coupling.", "The remaining notes are on the crystal's structure and ground state.", "r²SCAN puts the magnetic metals Cr, Fe and Co too low in energy beside many of their compounds, so one that has been made can seem unstable, most of all where that element is among its competing phases.", "r²SCAN can give a metal moments that are too large, or that the real one lacks, and can choose the wrong order."], "caution": "Some of these results are doubtful; see the notes after them.", "structure": {"cell": {"a": 4.113, "c": 11.63}, "sites": [["Ta", "2a", 0, 0, 0], ["Co", "8g", 0, 0.5, 0.1279], ["Ga", "2b", 0, 0, 0.5], ["Ga", "4e", 0, 0, 0.2502]], "relaxed_in": "r²SCAN", "starting_structure": "a calculated one from the Alexandria database", "slab": {"atoms": 48, "thickness_A": 11.6, "surface_cell": {"a": 6.5, "b": 8.23, "gamma": 71.6}}}, "values": {"surface_energy_J_per_m2": 2.17, "work_function_eV": 4.74, "tensile_surface_stress_averaged_over_directions_N_per_m": 2.5, "outer_atoms_move_out_from_slab_middle_A": {"Ga": -0.19}, "moment_within_spheres_of_topmost_atoms_μB": {"Co": 1.54}, "their_moment_within_spheres_in_the_crystal_μB": {"Co": 0.84}}, "ground_state": {"method": "r²SCAN", "program": "dft", "energy_above_hull_meV_per_atom": 15, "magnetic_order": "ferromagnetic"}, "notes_on_the_results": {"notes": ["Those differ slightly, which adds to the error of any difference between the runs, and can by itself fail a check.", "The slab was started in the crystal's magnetic order, and no other was tried, but the spins of some Co atoms near a face turned over.", "Another cut of this face gives 2.12 J/m², as the mean of its two sides."]}, "run_times": {"this_property": ["The learned potential PET-OMat, first guess at the structure, which DFT may not use (8 atoms): 9 s on 4 vCPUs (Intel Xeon).", "The learned potential PET-OMat, screening and relaxations of candidate slabs, 3 runs (at most 96 atoms): from 36 s (1 face) to 2.2 min (14 faces) on 16 vCPUs (AMD EPYC), summing to 3.5 min.", "r²SCAN relaxation in a fixed cell, 3 runs (spin-polarised, cell with vacuum): from 19 s (16 atoms, 81 k-points, 4 steps) to 10 min (48 atoms, 30 k-points, 6 steps) on 16 vCPUs, summing to 12 min.", "r²SCAN single point, 8 runs (spin-polarised): from 27 s (16 atoms, 196 k-points, cell with vacuum) to 4.8 min (48 atoms, 63 k-points, cell with vacuum) on 16 vCPUs (AMD EPYC), summing to 16 min.", "r²SCAN relaxation in a fixed cell (24 atoms, 81 k-points, spin-polarised, cell with vacuum, 7 steps): 17 min on 16 vCPUs (AMD EPYC).", "Together these used 13 vCPU-hours.", "These runs were for 4 cuts of its faces together."]}}